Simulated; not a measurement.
{"formula": "AgInSeS", "space_group": "I2_12_12_1", "property": "band gap under pressure", "method": {"name": "r²SCAN+rVV10, from cells of slightly less and more volume with the shape and atoms relaxed, at 0 K", "program": "dft", "known_error": "In our tests of r²SCAN on nine mostly stiff crystals without moments, the gap's dE/d ln V was on average 1.0 eV from the measured one and its dE/dP 7 meV per GPa, though a soft crystal's error per GPa can be many times that."}, "notes": ["The remaining notes are on the crystal's structure and ground state.", "r²SCAN+rVV10 puts Cu's and Ag's filled d levels too high, so such a compound's gap is typically 0.6 to 1.1 eV too narrow, and can close."], "caution": "Some of these results are doubtful; see the notes after them.", "values": {"gap_slope_with_pressure_meV_per_GPa": 27.2, "gap_slope_with_log_volume_eV": -1.53, "least_direct_gap_slope_with_log_volume_eV": -1.53, "hydrostatic_bulk_modulus_GPa": 56.1}, "structure": {"cell": {"a": 5.875, "b": 6.081, "c": 11.544}, "sites": [["Ag", "4c", 0, 0.25, 0.1054], ["In", "4c", 0, 0.25, 0.6253], ["Se", "4a", 0.757, 0, 0.25], ["S", "4b", 0.25, 0.9792, 0]], "relaxed_in": "r²SCAN+rVV10", "starting_structure": "a calculated one from the Materials Project"}, "ground_state": {"method": "r²SCAN+rVV10", "program": "dft", "energy_above_hull_meV_per_atom": 5, "band_gap_eV": 0.61, "magnetic_order": "none"}, "notes_on_the_results": {"notes": ["With 2% less and more volume (steps of 0.02 in ln V), and the shape and atoms relaxed, the pressure changes by +1.17 and −1.08 GPa, which is a bulk modulus of 56.1 GPa. Each 1% of volume changes a by 0.52%, b by 0.12% and c by 0.36%.", "The r²SCAN+rVV10 gap changes by +32 meV when squeezed and by −29 meV when stretched, so dE/d ln V is −1.53 eV and dE/dP is 27.2 meV per GPa.", "The gap stays direct, so the least direct gap has nearly the same slope.", "Its elastic constants didn't settle whether the structure is mechanically stable, and these results are for it with its symmetry kept."]}, "run_times": {"this_property": ["r²SCAN+rVV10 relaxation in a fixed cell, 8 runs (8 atoms, 200 k-points): from 8 s (2 steps) to 21 s (5 steps) on 16 vCPUs (AMD EPYC), summing to 1.9 min.", "r²SCAN+rVV10 single point with band energies, 3 runs (8 atoms, 128 k-points, bands at 35 k-points): 17 to 19 s each on 4 vCPUs (AMD EPYC), summing to 53 s.", "Together these used 33 vCPU-minutes."]}}